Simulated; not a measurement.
{"formula": "GeSe", "space_group": "Pnma", "property": "Seebeck coefficient against doping and temperature", "of": {"carriers": "electrons"}, "method": {"name": "Boltzmann equation at a constant relaxation time, on HSE06's bands with spin–orbit coupling, as our own script fitted them to its levels and r²SCAN's", "program": "The DFT code and BoltzTraP2 26.3.1", "known_error": "In our only tests with gaps over 1 eV in r²SCAN, on three oxides and TiCoSb, whose gaps reach 2.2 eV, it fell short of all 14 measured coefficients, typically by a third. Our checks add no k-points between the lines that a note describes, so a value can occasionally be off by several times what they show, above all where many bands cross near an edge, as in a supercell."}, "notes": ["Each mass is that of one parabolic band with as many electrons and the same conductivity or Seebeck coefficient.", "The values without an axis are for grains of all orientations side by side.", "While one sign of carrier conducts, the coefficient depends on how the relaxation time changes with energy, and not on its length. The second set of values has scattering in proportion to the density of states, which in doped crystals missed measurements by more, nearly always falling short, and sometimes had the wrong sign.", "The highest power factor is sought among the dopings of 10¹⁷ to 10²¹ per cm³ that give the coefficient the carriers' own sign, and leave the Fermi level within 0.5 eV of the gap.", "Doping only moves the Fermi level in the static crystal's bands, which is crude at 10²¹ per cm³. Phonon drag and polarons are left out, and whether the crystal can be so doped or so heated isn't calculated.", "The remaining notes are on the crystal's structure and ground state.", "A real form can lie above another if it is made at high pressure or temperature. DFT can also misrank two forms, as r²SCAN puts rutile above anatase, and hcp Co above bcc."], "caution": "The crystal's structure or ground state is in some doubt; see the notes after the results.", "structure": {"cell": {"a": 10.957, "b": 3.798, "c": 4.547}, "sites": [["Ge", "4c", 0.1242, 0.25, 0.1164], ["Se", "4c", 0.3518, 0.25, 0.9896]], "relaxed_in": "r²SCAN+rVV10", "starting_structure": "a measured one from the Crystallography Open Database"}, "values": {"net_doping_per_cm3": [1e+18, 1e+19, 1e+20, 1e+21], "seebeck_coefficient_microvolt_per_K": {"300 K": [-496, -308, -163, -44], "600 K": [-630, -433, -246, -85], "900 K": [-687, -490, -295, -119]}, "seebeck_coefficient_with_scattering_by_density_of_states_microvolt_per_K": {"300 K": [-387, -194, null, -26], "600 K": [-520, -324, -155, -52], "900 K": [-599, -403, -218, -76]}, "seebeck_coefficient_by_axis_microvolt_per_K": {"a": {"300 K": [null, -283, -144, -44], "600 K": [-612, -416, -233, -84], "900 K": [-676, -479, -286, -115]}, "b": {"300 K": [-553, -362, -192, -47], "600 K": [-658, -460, -265, -92], "900 K": [-705, -508, -312, -131]}, "c": {"300 K": [-604, -406, -204, -42], "600 K": [-666, -467, -267, -84], "900 K": [-702, -505, -307, -121]}}, "conductivity_over_relaxation_time_1e18_per_ohm_m_s": {"300 K": [0.11, 1.0, 9.5, 77], "600 K": [0.09, 0.9, 8.7, 74], "900 K": [0.082, 0.81, 8.0, 70]}, "conductivity_over_relaxation_time_by_axis_1e18_per_ohm_m_s": {"a": {"300 K": [null, 2.4, 19, 130], "600 K": [0.17, 1.7, 16, 130], "900 K": [0.15, 1.5, 14, 120]}, "b": {"300 K": [0.032, 0.33, 3.9, 39], "600 K": [0.038, 0.39, 4.0, 38], "900 K": [0.039, 0.39, 3.9, 37]}, "c": {"300 K": [0.039, 0.42, 5.9, 61], "600 K": [0.057, 0.58, 6.1, 58], "900 K": [0.058, 0.58, 5.9, 54]}}, "undoped_seebeck_coefficient_microvolt_per_K": {"600 K": -635, "900 K": -422}, "undoped_seebeck_coefficient_with_scattering_by_density_of_states_microvolt_per_K": {"600 K": null, "900 K": -466}, "undoped_seebeck_coefficient_by_axis_microvolt_per_K": {"a": {"600 K": -807, "900 K": -562}, "b": {"600 K": -297, "900 K": -146}, "c": {"600 K": -449, "900 K": -335}}, "undoped_conductivity_over_relaxation_time_1e18_per_ohm_m_s": {"600 K": 2.8e-05, "900 K": 0.0042}, "undoped_conductivity_over_relaxation_time_by_axis_1e18_per_ohm_m_s": {"a": {"600 K": 4.9e-05, "900 K": 0.0069}, "b": {"600 K": 1.4e-05, "900 K": 0.0025}, "c": {"600 K": 2e-05, "900 K": 0.0032}}, "undoped_carriers_of_each_sign_per_cm3": {"600 K": 230000000000000.0, "900 K": 3.7e+16}, "fermi_level_above_the_conduction_band_bottom_eV": {"300 K": [-0.07, -0.01, 0.07, 0.24], "600 K": [-0.23, -0.1, 0.03, 0.23], "900 K": [-0.4, -0.23, -0.04, 0.21]}, "conductivity_mass_in_electron_masses": {"300 K": [0.27, 0.27, 0.3, 0.36], "600 K": [0.31, 0.31, 0.32, 0.38], "900 K": [0.35, 0.35, 0.35, 0.4]}, "seebeck_mass_in_electron_masses": {"300 K": [1.0, 1.1, 1.5, 1.5], "600 K": [1.4, 1.5, 1.5, 1.5], "900 K": [1.5, 1.5, 1.5, 1.5]}, "highest_power_factor_over_relaxation_time_1e10_W_per_m_K2_s": {"300 K": 28, "600 K": 68, "900 K": 110}, "doping_at_that_power_factor_per_cm3": {"300 K": 2e+20, "600 K": 4e+20, "900 K": 6e+20}, "seebeck_coefficient_at_that_power_factor_microvolt_per_K": {"300 K": -121, "600 K": -150, "900 K": -160}, "gap_of_these_bands_eV": 1.34}, "ground_state": {"method": "r²SCAN+rVV10", "program": "dft", "energy_above_hull_meV_per_atom": 29, "magnetic_order": "none"}, "notes_on_the_results": {"notes": ["The bands are r²SCAN's, corrected by a fit to HSE06's own levels at 42 k-points. Near the edges the fit misses a point that is left out of it by about 7 meV, on average.", "The bands have a gap of 1.34 eV, against a gap of 1.03 eV in r²SCAN with spin–orbit coupling.", "Within 0.3 eV of their bottom, the conduction bands have minima at Γ (one valley), at a point near k = (0.14, 0.34, 0) (4 valleys, 0.06 eV higher), at a point near k = (0, 0.42, 0.18) (2 valleys, 0.07 eV higher), at a point near k = (0, 0.5, 0.11) (2 valleys, 0.12 eV higher) and further off at other points. Here k is in the reciprocal axes of the conventional cell. Valleys with a barrier of under 15 meV between them count as one. Where two bands cross, the interpolation can make the crossing look like a valley.", "The sums count the calculated bands' states within 1.2 eV of the band edges, with BoltzTraP2's limit on the Fermi function's argument (fd._FD_XMAX) set to 60. For the second set, our script finds the mean squared velocity at each energy in bins of 0.005 meV, on up to eight randomly shifted k-meshes.", "BoltzTraP2 interpolated the bands from 2,077 k-points that symmetry leaves distinct, and misses further points near the edges by about 7 meV. The crystal's lattice planes lie up to 11.0 Å apart, so each k-point near a band edge was put on a line of 12 across the zone, at right angles to those planes. As a check, the sums were repeated with lines of half as many, and with a Fourier series that is smoother from one line to the next, each time with other random shifts. That changes the given tables of Seebeck coefficients and conductivities by 5% or less, with a coefficient's size taken as at least 86 μV/K and at most 500. Any that it changes by over 5%, or doesn't give, is null, as is an axis's coefficient wherever its conductivity is. So is any mass or power factor that rests on one, or itself changes by over 10%, or whose best doping isn't settled.", "The undoped values hang on the gap, and the coefficient above all on the assumption that electrons and holes have the same relaxation time. At 600 and 900 K they hold only for a perfect crystal, since a real one's defects can outnumber so few carriers. At 300 K so few carriers cross the gap that they aren't given.", "The remaining notes are on the crystal's structure and ground state.", "The crystal lies 29 meV per atom above another structure of this formula, one from Alexandria in space group R-3m.", "At its size, the gap in r²SCAN+rVV10 is typically 20 to 40% too narrow, by our tests, and can be under half the real one."]}, "run_times": {"this_property": ["r²SCAN single point, 2 runs (8 atoms): 7 s (60 k-points) and 16 s (210 k-points) on 4 vCPUs (Intel Xeon).", "r²SCAN single point with band energies, 2 runs (8 atoms, 60 k-points): 18 s (bands at 11 k-points) and 35 s (bands at 84 k-points) on 4 vCPUs (Intel Xeon).", "r²SCAN+SOC single point with band energies, 23 runs (8 atoms, 60 k-points): from 16 s (bands at 16 k-points) to 3.3 min (bands at 112 k-points) on 16 vCPUs, summing to 34 min.", "r²SCAN+SOC single point with band energies (8 atoms, 60 k-points, bands at 8 k-points): 31 s on 4 vCPUs (AMD EPYC).", "Gaussian-process model of a hybrid's correction to the bands, 3 runs: 1 to 2 s each on 4 vCPUs, summing to 5 s.", "HSE06+SOC single point with band energies, 2 runs (8 atoms, 30 k-points, light settings): 4.0 min (bands at 12 k-points) and 13 min (bands at 18 k-points) on 16 vCPUs.", "BoltzTraP2, band interpolation and Boltzmann transport, 3 runs (8 atoms, 10 bands): from 50 s to 91 s (both of those: 2,077 irreducible k-points) on 4 vCPUs (AMD EPYC), summing to 3.6 min.", "BoltzTraP2, band interpolation and search for valleys (8 atoms, 10 bands, 631 irreducible k-points): 22 s on 4 vCPUs (AMD EPYC).", "Together these used 14 vCPU-hours."]}}